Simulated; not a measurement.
{"material": "amorphous Sn₅₅Ga₂₅Si₂₀ oxide", "family": "amorphous oxide semiconductors", "design": {"base": "Sn", "second": "Si", "second_percent": 20, "third": "Ga", "third_percent": 25, "fourth": null, "fourth_percent": 0}, "nominal_atomic_percent": {"Ga": 8.7, "O": 65.22, "Si": 6.96, "Sn": 19.13}, "method": "One cell of this glass, which learned potentials quenched from the melt and DFT then relaxed. One cell's values scatter about the glass's. Springs kept the hot anions from pairing. So fast a quench leaves more disorder than a real glass has, and the composition may really crystallise or unmix. VASP then calculated the cells in r²SCAN+rVV10 at one k-point, without spin. A cell counts as relaxed if no force is over 0.15 eV/Å. A learned potential proposes how the ions follow a strain or a field, and directions in which it slides are pinned. That can leave one cell's modulus a fifth too high. The moduli are Voigt's averages, an upper bound. Neighbours are counted within 1.32 times the cation's usual distance to its three nearest anions, and their means are over the cations. The mean bond length averages each kind of bond's median. The formation energy is from the elements' crystals and molecules, whose runs had their own cutoff and k-meshes, with no correction. The electrons' responses are plain r²SCAN's. The spectrum is of independent electrons on a finer mesh, with the empty bands raised by HSE06's shift. Tauc's line is fitted where α is 30,000 to 200,000 per cm, and no gap is given where it ends well below the cells' lowest transitions. The index is at 633 nm, from ε∞ in a finite field, with that spectrum's dispersion.", "check_against_measurements": {"summary": "Against measurements on dense films and bulk glasses of oxides and oxynitrides, this method's mean error, and its root-mean-square error in a change, were: density 1% low and 5% (45 cases); Young's modulus 18% low and 21% (29 cases); index 1% high and 3% (34 cases); dielectric constant κ 3% low and 37% (76 cases); Tauc gap 13% low and 23% (31 cases, and 1 with no value). Over amorphous materials of all sorts, they were 1% high and 2% for 50 bond lengths, and 1% high and 13% for 53 coordination numbers. No formation energy or thermal conductivity was compared.", "properties": {"density": {"bar": "met", "least_change_taken_as_resolved": "12%"}, "Young's modulus": {"bar": "missed, with an error in a change of 21% (23% among films), against a bar of 11% and 64% for predicting no change", "least_change_taken_as_resolved": "26%"}, "refractive index": {"bar": "missed, with an error in a change of 4.1% among films, against a bar of 3.5% and 19% for predicting no change", "least_change_taken_as_resolved": "7%"}, "dielectric constant κ": {"bar": "missed, with an error in a change of 37% (45% among films), against a bar of 15% and 90% for predicting no change", "least_change_taken_as_resolved": "57%"}, "mean bond length": {"bar": "missed, with an error in a change of 2.7% among films, against a bar of 2% and 22% for predicting no change", "least_change_taken_as_resolved": "4%"}, "mean coordination number": {"bar": "missed, with an error in a change of 13% (15% among films), against a bar of 10% and 69% for predicting no change", "least_change_taken_as_resolved": "17%"}}}, "atoms_in_the_cell": {"Ga": 10, "O": 67, "Si": 7, "Sn": 19}, "density_g_per_cm3": 5.646, "youngs_modulus_gpa": 127.106, "mean_coordination": 5.361, "mean_bond_length_angstrom": 1.982, "formation_energy_ev_per_atom": -2.015, "bulk_modulus_gpa": 108.25, "shear_modulus_gpa": 48.726, "failures": [], "structure_from_the_learned_potential": {"cubic_cell_side_angstrom": 10.771, "positions_angstrom": {"Ga": [[6.744, 1.336, 6.909], [0.373, 9.15, 10.206], [9.812, 0.207, 4.812], [0.258, 4.556, 7.842], [9.206, 6.65, 8.879], [5.236, 7.861, 8.393], [9.713, 3.597, 4.389], [8.362, 9.707, 8.704], [4.341, 4.146, 2.007], [6.8, 10.74, 3.494]], "O": [[3.769, 2.067, 9.49], [7.87, 2.721, 7.598], [6.414, 0.947, 5.112], [6.151, 6.131, 3.771], [8.219, 7.021, 5.185], [4.509, 2.591, 1.113], [3.921, 7.555, 7.131], [9.916, 7.755, 2.154], [9.32, 3.282, 2.524], [7.656, 1.375, 2.452], [0.549, 2.356, 0.921], [5.035, 5.686, 1.236], [3.684, 0.076, 5.271], [0.131, 6.449, 7.906], [6.502, 5.357, 6.351], [2.848, 4.673, 0.388], [0.107, 5.455, 1.028], [4.983, 0.687, 2.954], [7.185, 4.418, 0.915], [5.485, 3.423, 3.427], [5.285, 6.861, 9.956], [1.627, 6.37, 5.507], [1.457, 6.687, 2.785], [1.449, 7.783, 0.495], [1.814, 0.794, 8.16], [8.368, 9.993, 4.232], [10.029, 9.387, 5.989], [10.659, 0.974, 3.336], [1.091, 3.49, 9.314], [10.316, 1.909, 7.798], [4.131, 4.96, 5.439], [9.956, 4.027, 6.323], [6.078, 0.862, 10.685], [4.376, 9.321, 9.414], [9.472, 4.733, 8.889], [7.51, 5.809, 9.774], [6.053, 8.756, 6.97], [9.583, 10.284, 0.878], [8.015, 4.486, 4.314], [2.578, 1.542, 2.488], [0.685, 0.704, 5.699], [9.724, 7.848, 10.273], [2.644, 6.198, 9.153], [7.295, 9.165, 10.13], [7.09, 7.115, 1.314], [3.785, 0.007, 0.702], [1.55, 8.87, 8.668], [9.069, 1.963, 5.328], [6.15, 3.217, 9.557], [0.634, 4.002, 3.884], [7.942, 10.622, 7.146], [4.607, 4.686, 8.099], [2.839, 4.458, 2.964], [8.415, 8.016, 7.873], [2.796, 2.442, 4.949], [1.978, 4.386, 7.125], [4.393, 8.244, 1.296], [6.052, 9.071, 4.398], [3.841, 7.857, 4.145], [5.557, 0.875, 8.188], [10.121, 10.291, 8.915], [1.244, 0.05, 10.605], [1.542, 9.626, 3.362], [6.728, 9.477, 1.966], [5.413, 2.883, 6.35], [1.988, 8.856, 6.133], [9.098, 2.104, 10.438]], "Si": [[5.441, 1.789, 9.52], [7.211, 5.806, 4.948], [3.981, 1.235, 1.775], [9.287, 2.608, 6.827], [5.132, 4.481, 6.591], [6.471, 5.967, 0.293], [0.422, 6.959, 1.57]], "Sn": [[5.564, 9.752, 0.276], [4.706, 1.894, 4.73], [7.313, 3.387, 2.645], [9.614, 1.376, 1.678], [8.005, 8.83, 5.962], [0.686, 10.145, 7.209], [0.252, 1.657, 9.645], [2.286, 4.447, 5.04], [4.43, 9.025, 5.705], [1.957, 7.154, 7.46], [8.504, 8.599, 1.031], [2.985, 4.079, 9.047], [1.215, 4.018, 1.816], [1.882, 0.655, 4.121], [2.981, 0.027, 9.541], [3.369, 6.748, 0.199], [8.013, 3.718, 9.747], [5.561, 7.763, 2.892], [1.819, 7.936, 4.247]]}}, "structure_relaxed_by_dft": {"cubic_cell_side_angstrom": 10.748, "positions_angstrom": {"Ga": [[6.715, 1.331, 6.913], [0.377, 9.135, 10.184], [9.784, 0.204, 4.8], [0.258, 4.548, 7.823], [9.183, 6.629, 8.875], [5.239, 7.819, 8.375], [9.692, 3.584, 4.371], [8.346, 9.687, 8.699], [4.355, 4.146, 2.031], [6.774, 10.706, 3.491]], "O": [[3.742, 2.069, 9.49], [7.854, 2.719, 7.597], [6.4, 0.939, 5.108], [6.137, 6.106, 3.775], [8.222, 7.004, 5.174], [4.554, 2.599, 1.113], [3.922, 7.505, 7.107], [9.9, 7.734, 2.168], [9.293, 3.292, 2.495], [7.631, 1.373, 2.455], [0.543, 2.355, 0.907], [5.024, 5.71, 1.284], [3.676, 0.074, 5.278], [0.125, 6.447, 7.887], [6.503, 5.351, 6.36], [2.857, 4.662, 0.392], [0.106, 5.43, 1.019], [4.954, 0.68, 2.956], [7.144, 4.404, 0.911], [5.475, 3.405, 3.453], [5.274, 6.824, 9.953], [1.598, 6.359, 5.482], [1.49, 6.681, 2.746], [1.441, 7.768, 0.475], [1.835, 0.801, 8.111], [8.348, 9.945, 4.222], [10.023, 9.345, 5.975], [10.626, 0.978, 3.315], [1.09, 3.481, 9.285], [10.299, 1.887, 7.77], [4.131, 4.955, 5.427], [9.938, 4.021, 6.305], [6.098, 0.855, 10.651], [4.347, 9.263, 9.399], [9.456, 4.711, 8.886], [7.494, 5.806, 9.756], [6.045, 8.732, 6.95], [9.563, 10.264, 0.87], [7.991, 4.463, 4.317], [2.569, 1.591, 2.457], [0.688, 0.706, 5.675], [9.698, 7.835, 10.266], [2.629, 6.191, 9.139], [7.271, 9.117, 10.11], [7.084, 7.096, 1.335], [3.79, 0.031, 0.681], [1.561, 8.853, 8.643], [9.039, 1.955, 5.311], [6.118, 3.216, 9.518], [0.639, 3.976, 3.867], [7.928, 10.606, 7.137], [4.607, 4.705, 8.1], [2.845, 4.472, 2.971], [8.397, 7.994, 7.859], [2.78, 2.44, 4.933], [1.988, 4.387, 7.105], [4.364, 8.243, 1.295], [6.023, 9.032, 4.375], [3.818, 7.821, 4.126], [5.497, 0.853, 8.176], [10.109, 10.273, 8.894], [1.259, 0.062, 10.575], [1.565, 9.62, 3.332], [6.716, 9.467, 1.956], [5.396, 2.877, 6.363], [2.002, 8.845, 6.113], [9.063, 2.096, 10.406]], "Si": [[5.413, 1.786, 9.51], [7.205, 5.791, 4.948], [3.981, 1.251, 1.764], [9.266, 2.6, 6.812], [5.126, 4.482, 6.59], [6.453, 5.961, 0.303], [0.419, 6.938, 1.553]], "Sn": [[5.553, 9.733, 0.273], [4.69, 1.887, 4.741], [7.288, 3.38, 2.646], [9.58, 1.382, 1.659], [7.992, 8.803, 5.959], [0.693, 10.129, 7.185], [0.249, 1.655, 9.622], [2.283, 4.449, 5.024], [4.415, 8.99, 5.687], [1.955, 7.136, 7.438], [8.484, 8.585, 1.05], [2.983, 4.077, 9.03], [1.23, 4.002, 1.811], [1.87, 0.678, 4.083], [2.982, 0.026, 9.498], [3.349, 6.743, 0.206], [7.98, 3.711, 9.718], [5.532, 7.72, 2.875], [1.798, 7.926, 4.225]]}}, "run_times": ["melt and quench on the learned potential PET-MAD-S 1.6 (with VASP's single points, to correct its pressure), 6 runs (98 to 103 atoms): 2,059 to 5,299 s each on 16 vCPUs (AMD EPYC, Intel Xeon).", "r²SCAN+rVV10 relaxation in VASP, 6 runs (98 to 103 atoms): 627 to 2,013 s each on 16 vCPUs (AMD EPYC).", "r²SCAN response to a field in VASP, 4 runs (98 to 103 atoms): 1,529 to 2,227 s each on 16 vCPUs (AMD EPYC, Intel Xeon).", "r²SCAN+rVV10 force constants in VASP, 4 runs (98 to 103 atoms): 1,193 to 1,569 s each on 16 vCPUs (AMD EPYC, Intel Xeon).", "r²SCAN+rVV10 elastic constants in VASP, 6 runs (98 to 103 atoms): 1,816 to 3,278 s each on 16 vCPUs (AMD EPYC, Intel Xeon).", "HSE06 levels in VASP, 4 runs (98 to 103 atoms): 238 to 311 s each on 16 vCPUs (AMD EPYC, Intel Xeon).", "r²SCAN optical spectrum in VASP, 4 runs (98 to 103 atoms): 1,224 to 1,944 s each on 16 vCPUs (AMD EPYC, Intel Xeon)."]}